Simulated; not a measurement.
{"formula": "BaScZn2", "space_group": "P4/mmm", "property": "electric field gradients and quadrupole couplings", "method": {"name": "r²SCAN", "program": "dft", "known_error": "In our tests on 74 crystals, 83 quadrupole couplings of various elements lay typically 10% from the measured ones, and within 25% four times in five, though small ones can be far off."}, "notes": ["The gradients are for atoms at rest. Vzz is the tensor's principal value of largest size. A coupling is the size of eQVzz/h, for the isotope's tabulated quadrupole moment Q (Stone, IAEA, INDC(NDS)-0833, 2021)."], "caution": "Some of these results are doubtful; see the notes after them.", "structure": {"cell": {"a": 3.586, "c": 7.644}, "sites": [["Ba", "1a", 0, 0, 0], ["Sc", "1b", 0, 0, 0.5], ["Zn", "2h", 0.5, 0.5, 0.321]], "relaxed_in": "r²SCAN", "starting_structure": "a calculated one from the Alexandria database"}, "values": {"sites": {"Ba": {"Vzz_1e21_V_per_m2": -17.4, "asymmetry": 0.0, "isotope": "137Ba", "quadrupole_coupling_size_MHz": 99.3, "highest_NQR_line_MHz": 49.7}, "Sc": {"Vzz_1e21_V_per_m2": 3.56, "asymmetry": 0.0, "Vzz_axis": "along c", "isotope": "45Sc", "quadrupole_coupling_size_MHz": 18.9, "highest_NQR_line_MHz": 4.06}, "Zn": {"Vzz_1e21_V_per_m2": -2.28, "asymmetry": 0.0, "isotope": "67Zn", "quadrupole_coupling_size_MHz": 6.73, "highest_NQR_line_MHz": 2.02}}}, "ground_state": {"method": "r²SCAN", "program": "dft", "energy_above_hull_meV_per_atom": 96, "magnetic_order": "none"}, "notes_on_the_results": {"notes": ["At Ba and Zn, a coarser mesh of k-points may change the gradient by up to a quarter, or by 0.04 × 10²¹ V/m² where it is small."]}, "run_times": {"this_property": ["r²SCAN single point with electric field gradients (4 atoms, 10,368 k-points): 17 s on 16 vCPUs (AMD EPYC).", "r²SCAN single point with electric field gradients (4 atoms, 4,046 k-points): 23 s on 4 vCPUs (AMD EPYC).", "Together these used 6.1 vCPU-minutes."]}}